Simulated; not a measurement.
{"title": "A matched pair for the selective deposition of Mo: MoOCl₄, with no inhibitor, on oxidised Mo and on SiO₂", "precursor": "MoOCl₄ [tetrachlorooxomolybdenum]", "co-reactant": "H₂ [hydrogen]", "series": ["Selective deposition: MoOCl₄ [tetrachlorooxomolybdenum], with no inhibitor, on two surfaces. The first is each member in turn, and the second is amorphous SiO₂ with 4.1 OH per nm²", "Selective deposition: each precursor, with no inhibitor, on two surfaces. The first is amorphous MoO₃ with 4.1 OH per nm² (a model of molybdenum's native oxide), and the second is amorphous SiO₂ with 4.1 OH per nm²"], "method": "Plane-wave PAW DFT, on periodic slabs. Learned potentials quenched any glass and proposed the poses and paths, and r²SCAN+rVV10 refined the lowest, so it gives the structures, bond lengths and charges. The other functionals' energies are single points on those structures, with hybrids only where the slab has a gap. A lower pose or path may exist, and only a few sorts of first reaction were searched.", "known_errors": "Such calculations failed our test of whether they predict a measured selectivity. A kinetic rule, which we fixed beforehand, turned their energies into a call of growth on one surface, on the other, or with no selectivity. It was right for 22 of 50 published cases (44%), where always saying “no selectivity” is right for 25. Of the 25 selective cases it got 6 and had 3 backwards, and it called 9 of the other 25 selective. Where all the functionals agreed it was right for 19 of 38. On 24 further cases it got 11, as does that same guess. This tests the slabs, the energies and that rule together, and says nothing of any one energy's accuracy. The simpler comparisons of rates that are given here weren't tested themselves, and neither they nor the methods' agreement should be read as a forecast of whether or where a film grows. Each surface is one small, ideal patch, which is taken to stay as it is. A rate is that of the most reactive site that was found, however scarce, so a face with few such sites can seem as reactive as one with many. Steps, grain boundaries, dirt, later reactions, the precursor's decomposition in the gas and the growth of nuclei are left out, so a ratio of first steps' rates isn't a film's selectivity. This method's transition states missed our check against measurements: r²SCAN+rVV10 put 18 of 19, mostly of small molecules on silicon and metals, lower against the gas than experiments do, and was off by 0.38 eV on average (76% of their mean size, or 3.7 decades in a rate at 250 °C), and rev-vdW-DF2 by 0.30 eV (59%). A second check judged r²SCAN+rVV10's mean errors by pass marks that we fixed beforehand. Its measurements are mostly of small molecules, and its desorptions mostly of weakly bound ones, near 200 K. The 55 free-energy barriers to desorption from metals were 22% off, mostly too high, which passes, but is no better than guessing one value for all (rev-vdW-DF2 was 30% off, mostly too low, and misses). Without Au and Ag r²SCAN+rVV10's error is 32%, which would miss. The 31 on bare oxides and graphite were 18% off, which passes (rev-vdW-DF2 was 29% off, and misses). The 20 prefactors of desorption were 1.5 decades off, mostly too high, which only just passes, but is no better than guessing one value for all. The 16 free-energy barriers to a first reaction on metals were 26% off, mostly too low, which misses (rev-vdW-DF2 was 26% off, mostly too low, and misses). The 14 free-energy barriers to a layer's decomposition on metals were 51% off, mostly too high, which misses, and is no better than guessing one value for all (rev-vdW-DF2 was 50% off, and misses). The worst was four times too high, in a perfect layer that left its fragments no free site, and 3 more layers gave no value. The 10 chances that a precursor reacts at a collision were 4.2 decades off, too high in 8, which misses, and is no better than guessing one value for all (rev-vdW-DF2 was 4.0 decades off, too high in 8, and misses). About half of those references are our estimates from the dose that saturates a face, whereas the calculation is for its best site. The 12 chances that H₂ or CH₄ reacts at a collision with a metal were 1.6 decades off, too high in 12, which passes (rev-vdW-DF2 was 1.0 decades off, too high in 10, and passes). The 43 full layers' densities were 27% off, which misses. On metals the outcome was right for 42 of 43 molecules that react on heating, and 18 of 27 that leave whole, which misses. Another 5 of its slowest cases hadn't ended. No rate was checked for a precursor of Mo, Ru or Hf, on a native oxide, or for any precursor on a layer. The SiO₂ slab isn't in its lowest form. The values here count from the slab as it was prepared, unless they say otherwise.", "definitions": "Energies are electronic ones, in eV, with no zero-point term. A binding energy, a top and a reaction energy count from the surface and the molecule apart, and are negative where they lie lower. A reaction's top is its highest saddle, or what stands in for one, and its products may lie higher still. Its barrier is that top above the whole molecule's bound state, as it's given. No barrier was searched between that state and the gas or a path's start, so the desorption barrier is taken as the binding's size. A reaction's values are those of the site where its path was followed, and its product may lie lower at another. A table of the fastest reaction's rates takes each method's own fastest at each temperature. A star marks what is bound to the surface, and ·H a molecule or ligand that has taken up a hydrogen.", "rates": {"about": "Rates are by transition-state theory, from each named method's energies on r²SCAN+rVV10's structures, with a value for each temperature. The spread is the range of the methods' logarithms. rev-vdW-DF2 and optB88-vdW are close kin, so their agreement shows little. Gases are ideal, with their translation, rigid rotation, symmetry number and spin. Calculated vibrations are r²SCAN+rVV10's harmonic ones, of the whole molecule and of the surface's light atoms that it engages. A small imaginary one counts as real, and any under 50 cm⁻¹ is raised to that. Estimated vibrations come from a rule of ours, which turns a gas's rigid motions into soft vibrations and is fitted to calculated ones, so their prefactors are only typical ones. On 919 calculated states, most of them outside that fit, it misses the free energy's thermal part by 12% on average (about 13-fold in a rate at 280 °C), and by far more with bulky ligands, so it's shifted to match a like calculated state where there is one. Where H₂ meets a precursor's fragment, the estimate for a top or an added product is instead the median of the like calculated ones, which misses those by 7% on average. Every site is taken to cover 0.2 nm², to match the calculated one, to ignore its neighbours and to trap each molecule that strikes it while it's empty. Desorption follows from that by detailed balance. “At once” marks a constant over kT/h, about 10¹³ s⁻¹, where this theory fails and no spread is given. A reaction's rate is how fast an unreacted site is converted for good, if that were its only reaction. A product can fall back until its by-product leaves, or until a further step uses it up, which is assumed to take a second. Only the time that a site spends unreacted is counted, so a rate can exceed that step's. The rate includes the wait for a molecule, so it can't exceed the collisions, and methods that all reach that limit may still differ on the barrier. Tunnelling, other conformers and a weakly bound molecule's free gliding are left out, so the spread isn't the whole error. These are single steps on an ideal face, and not rates of growth.", "celsius": [250, 400, 550], "pressures_Pa": {"precursor": 10, "co-reactant": 100}}, "surfaces": {"oxidised Mo": {"is": "amorphous MoO₃ with 4.1 OH per nm² (a model of molybdenum's native oxide)", "note": "This is one patch of 1.5 nm² of one glass, whose sites differ from each other and from other patches'. It has a hollow about 5 Å deep. All of its Mo is Mo(VI), where a real native oxide has lower oxides and the metal beneath it, which can take or give electrons.", "slab's_band_edges_from_the_vacuum_eV": {"r²SCAN+rVV10": {"highest_filled": -8.36, "lowest_empty": -6.07}, "HSE06-D3(BJ)": {"highest_filled": -9.15, "lowest_empty": -5.84}}}, "SiO₂": {"is": "amorphous SiO₂ with 4.1 OH per nm²", "note": "This is one patch of 1.5 nm² of one glass, whose sites differ from each other and from other patches'. It has strained small rings, and hollows about 5 Å deep.", "slab's_band_edges_from_the_vacuum_eV": {"r²SCAN+rVV10": {"highest_filled": -8.15, "lowest_empty": -1.93}, "HSE06-D3(BJ)": {"highest_filled": -9.09, "lowest_empty": -1.75}}}}, "precursor_on_the_clean_surfaces": {"oxidised Mo": {"cell": "1.46 nm², 105 atoms before the gas, 1×1 k-points and 540 eV", "doubts": ["Some of these results are doubtful; see the notes after them."], "whole_molecule": {"held_by": "1 bond between its Mo and the face's O and 1 hydrogen bond between its Cl and the face's H", "shortest_distances_Å": {"its Mo to the face's O": 2.36, "its Cl to the face's H": 2.2}, "its_most_stretched_bond": "Mo–Cl, by 5%", "bader_charge_of_the_bound_molecule_e": 0.04, "binding_energy_eV": {"r²SCAN+rVV10": -0.95, "rev-vdW-DF2": -0.78, "optB88-vdW": -0.98, "HSE06-D3(BJ)": -0.98, "ωB97M-V": -0.88, "spread": "0.20 eV (21%)"}, "vibrations": "calculated", "desorption": {"log10_prefactor_per_second_at_400_C": 16.8, "log10_rate_constant_per_second": {"r²SCAN+rVV10": [9.0, 10.8, 11.8], "rev-vdW-DF2": [10.6, 12.0, 12.9], "optB88-vdW": [8.7, 10.5, 11.7], "HSE06-D3(BJ)": [8.7, 10.5, 11.6], "ωB97M-V": [9.7, 11.3, 12.3], "spread": [1.9, 1.5, 1.3]}}}, "fastest_reaction_by_r²SCAN+rVV10_at_400_C": {"equation": "MoOCl₄ → MoOCl₃* + Cl*", "doubts": ["Some of these results are doubtful; see the notes after them."], "sort": "scission of its Mo–Cl bond", "lengths_at_its_top_Å": {"Mo–Cl, parting": 3.06, "Mo–O, forming": 1.96, "Cl–Mo, forming": 2.45}, "bader_charge_of_the_gas's_atoms_at_its_end_e": 0.15, "barrier_eV": {"r²SCAN+rVV10": 0.64, "rev-vdW-DF2": 0.58, "optB88-vdW": 0.66, "HSE06-D3(BJ)": 0.79, "ωB97M-V": 0.7, "spread": "0.21 eV (33%)"}, "top_eV": {"r²SCAN+rVV10": -0.31, "rev-vdW-DF2": -0.2, "optB88-vdW": -0.32, "HSE06-D3(BJ)": -0.19, "ωB97M-V": -0.17, "spread": "0.15 eV (48%)"}, "reaction_energy_eV": {"r²SCAN+rVV10": -1.01, "rev-vdW-DF2": -0.85, "optB88-vdW": -1.06, "HSE06-D3(BJ)": -0.93, "ωB97M-V": -0.85, "spread": "0.21 eV (21%)"}, "vibrations": "calculated and estimated", "log10_prefactor_per_second_at_400_C": 12.6, "notes_on_the_results": {"doubts": ["A constrained structure stands in for its transition state, so its rate is rough. By r²SCAN+rVV10 at 400 °C its product mostly falls back, so its rate rests on the assumed further step, and would be higher if that is quicker."]}}, "log10_rate_of_the_fastest_reaction_per_site_per_second": {"r²SCAN+rVV10": [-4.8, -6.8, -8.0], "rev-vdW-DF2": [-6.4, -8.0, -9.0], "optB88-vdW": [-4.4, -6.4, -7.7], "HSE06-D3(BJ)": [-5.6, -7.4, -8.5], "ωB97M-V": [-6.4, -8.0, -9.0], "spread": [2.0, 1.6, 1.3]}, "other_reactions": [{"equation": "O–H* + MoOCl₄ → O–MoOCl₃* + HCl", "r²SCAN+rVV10": {"reaction_energy_with_the_by_product_in_the_gas_eV": -0.13}, "notes_on_the_results": {"doubts": ["No path was found."]}}, {"equation": "O–H* + MoOCl₄ → O–MoCl₄(OH)*", "doubts": ["Some of these results are doubtful; see the notes after them."], "r²SCAN+rVV10": {"top_eV": 0.28, "reaction_energy_eV": -0.06}, "notes_on_the_results": {"doubts": ["Its top is a constrained structure, and no saddle.", "At 400 °C its product mostly falls back."]}}], "notes_on_the_results": {"doubts": ["D3's coefficients for Mo switch near these structures, by a step of about 0.18 eV for each such atom, so HSE06-D3(BJ)'s values are less sure."]}}, "SiO₂": {"cell": "1.45 nm², 101 atoms before the gas, 1×1 k-points and 540 eV", "whole_molecule": {"held_by": "1 bond between its Mo and the face's O and 1 hydrogen bond between its Cl and the face's H", "shortest_distances_Å": {"its Mo to the face's O": 2.42, "its Cl to the face's H": 2.36}, "its_most_stretched_bond": "Mo–Cl, by 4%", "bader_charge_of_the_bound_molecule_e": -0.02, "binding_energy_eV": {"r²SCAN+rVV10": -0.96, "rev-vdW-DF2": -0.78, "optB88-vdW": -0.95, "HSE06-D3(BJ)": -0.97, "ωB97M-V": -0.99, "spread": "0.21 eV (22%)"}, "vibrations": "calculated", "desorption": {"log10_prefactor_per_second_at_400_C": 17.2, "log10_rate_constant_per_second": {"r²SCAN+rVV10": [9.2, 11.0, 12.1], "rev-vdW-DF2": [10.9, 12.3, 13.2], "optB88-vdW": [9.3, 11.0, 12.1], "HSE06-D3(BJ)": [9.0, 10.9, 12.0], "ωB97M-V": [8.9, 10.7, 11.9], "spread": [2.0, 1.6, 1.3]}}}, "fastest_reaction_by_r²SCAN+rVV10_at_400_C": {"equation": "O–H* + MoOCl₄ → O–MoOCl₃* + HCl", "doubts": ["Some of these results are doubtful; see the notes after them."], "sort": "exchange of its Cl with the face's O–H", "lengths_at_its_top_Å": {"O–Mo, forming": 3.18}, "barrier_eV": {"r²SCAN+rVV10": 0.66, "rev-vdW-DF2": 0.58, "optB88-vdW": 0.61, "HSE06-D3(BJ)": 0.63, "ωB97M-V": 0.68, "spread": "0.10 eV (15%)"}, "top_eV": {"r²SCAN+rVV10": -0.3, "rev-vdW-DF2": -0.2, "optB88-vdW": -0.33, "HSE06-D3(BJ)": -0.34, "ωB97M-V": -0.31, "spread": "0.14 eV (47%)"}, "reaction_energy_with_the_by_product_in_the_gas_eV": {"r²SCAN+rVV10": 0.03, "rev-vdW-DF2": 0.08, "optB88-vdW": -0.03, "HSE06-D3(BJ)": -0.04, "ωB97M-V": -0.06, "spread": "0.14 eV"}, "the_same_with_the_product_settled_to_a_lower_form_which_the_rates_do_not_use_eV": {"r²SCAN+rVV10": -0.5, "rev-vdW-DF2": -0.35, "optB88-vdW": -0.5, "HSE06-D3(BJ)": -0.54, "ωB97M-V": -0.63, "spread": "0.28 eV (56%)"}, "desorption_barrier_of_the_by_product_eV": {"r²SCAN+rVV10": 0.5, "rev-vdW-DF2": 0.4, "optB88-vdW": 0.44, "HSE06-D3(BJ)": 0.42, "ωB97M-V": 0.36, "spread": "0.14 eV (28%)"}, "vibrations": "calculated", "log10_prefactor_per_second_at_400_C": 13.0, "notes_on_the_results": {"doubts": ["Its top is that of an earlier step, on the one way that DFT traced back from its path's start, and another way might be lower."]}}, "log10_rate_of_the_fastest_reaction_per_site_per_second": {"r²SCAN+rVV10": [1.4, 1.0, 0.8], "rev-vdW-DF2": [0.5, 0.3, 0.2], "optB88-vdW": [1.8, 1.3, 1.0], "HSE06-D3(BJ)": [1.9, 1.4, 1.1], "ωB97M-V": [1.6, 1.1, 0.9], "spread": [1.4, 1.1, 0.9]}, "other_reactions": [{"equation": "O–H* + MoOCl₄ → O–MoCl₄(OH)*", "doubts": ["Some of these results are doubtful; see the notes after them."], "r²SCAN+rVV10": {"top_eV": -0.11, "reaction_energy_eV": -0.13}, "notes_on_the_results": {"doubts": ["At 400 °C its product mostly falls back.", "Its product is only a shoulder just past the saddle, and no settled form of it was found."]}}]}}, "co_reactant_on_the_clean_surface": {"oxidised Mo": {"cell": "1.46 nm², 105 atoms before the gas, 1×1 k-points and 540 eV", "doubts": ["Some of these results are doubtful; see the notes after them."], "whole_molecule": {"held_by": "no bond or hydrogen bond, going by distances", "shortest_distances_Å": {"its H to the face's H": 2.06}, "bader_charge_of_the_bound_molecule_e": 0.01, "binding_energy_eV": {"r²SCAN+rVV10": -0.12, "rev-vdW-DF2": -0.12, "optB88-vdW": -0.14, "HSE06-D3(BJ)": -0.16, "ωB97M-V": -0.12, "spread": "0.04 eV (33%)"}, "vibrations": "calculated", "desorption": {"log10_prefactor_per_second_at_400_C": 13.1, "log10_rate_constant_per_second": {"r²SCAN+rVV10": ["at once", 13.1, 13.1], "rev-vdW-DF2": ["at once", "at once", 13.1], "optB88-vdW": [12.9, 13.0, 13.0], "HSE06-D3(BJ)": [12.7, 12.8, 12.9], "ωB97M-V": ["at once", 13.1, 13.1], "spread": [null, null, 0.2]}}}, "fastest_reaction_by_r²SCAN+rVV10_at_400_C": {"equation": "OH* + H₂ → H* + H₂O", "doubts": ["Its top is the highest structure on the lowest way through all that DFT's search calculated, and may be no true saddle.", "Some of these results are doubtful; see the notes after them."], "sort": "condensation of its H–H with the face's O–H group", "lengths_at_its_top_Å": {"H–H, parting": 1.04, "H–O, forming": 1.22, "Mo–H, forming": 2.0}, "barrier_eV": {"r²SCAN+rVV10": 1.15, "rev-vdW-DF2": 1.14, "optB88-vdW": 1.17, "HSE06-D3(BJ)": 1.1, "ωB97M-V": 1.41, "spread": "0.31 eV (27%)"}, "top_eV": {"r²SCAN+rVV10": 1.03, "rev-vdW-DF2": 1.02, "optB88-vdW": 1.03, "HSE06-D3(BJ)": 0.94, "ωB97M-V": 1.29, "spread": "0.35 eV (34%)"}, "reaction_energy_with_the_by_product_in_the_gas_eV": {"r²SCAN+rVV10": 1.98, "rev-vdW-DF2": 1.87, "optB88-vdW": 1.92, "HSE06-D3(BJ)": 1.58, "ωB97M-V": 1.69, "spread": "0.40 eV (20%)"}, "desorption_barrier_of_the_by_product_eV": {"r²SCAN+rVV10": 1.81, "rev-vdW-DF2": 1.64, "optB88-vdW": 1.67, "HSE06-D3(BJ)": 1.67, "ωB97M-V": 1.6, "spread": "0.21 eV (12%)"}, "vibrations": "calculated", "log10_prefactor_per_second_at_400_C": 10.6, "notes_on_the_results": {"doubts": ["An approximate top stands in for its transition state, so its rate is rough."]}}, "log10_rate_of_the_fastest_reaction_per_site_per_second": {"rev-vdW-DF2": [-11.6, -7.4, -4.8], "optB88-vdW": [-12.1, -7.8, -5.1], "HSE06-D3(BJ)": [-8.8, -5.3, -3.2], "ωB97M-V": [-10.0, -6.6, -4.7]}, "other_reactions": [{"equation": "H₂ → H* + H*", "doubts": ["Some of these results are doubtful; see the notes after them."], "r²SCAN+rVV10": {"top_eV": 1.52, "reaction_energy_eV": 1.02}, "notes_on_the_results": {"doubts": ["At 400 °C its product mostly falls back.", "Its reaction energy is that of a lower form of the product, to which no way was calculated."]}}], "notes_on_the_results": {"doubts": ["D3's coefficients for Mo switch near these structures, by a step of about 0.18 eV for each such atom, so HSE06-D3(BJ)'s values are less sure."]}}}, "co_reactant_on_what_the_precursor_leaves_at_250_C": {"oxidised Mo": {"the_fragment": "It's the product of MoOCl₄ → MoOCl₃* + Cl*. The fragment is taken as given. By r²SCAN+rVV10 at 250 °C and 10 Pa it forms at 10^1.1 s⁻¹ for each site, and falls back at 10^5.9 s⁻¹. That first reaction has doubts of its own. An atom that is called the face's may be the fragment's.", "cell": "1.46 nm², 111 atoms before the gas, 1×1 k-points and 540 eV", "doubts": ["Some of these results are doubtful; see the notes after them."], "whole_molecule": {"held_by": "no bond or hydrogen bond, going by distances", "shortest_distances_Å": {"its H to the face's O": 2.99}, "bader_charge_of_the_bound_molecule_e": 0.0, "binding_energy_eV": {"r²SCAN+rVV10": -0.02, "rev-vdW-DF2": -0.02, "optB88-vdW": -0.03, "HSE06-D3(BJ)": -0.04, "ωB97M-V": -0.03, "spread": "0.02 eV"}, "vibrations": "calculated", "desorption": {"log10_prefactor_per_second_at_400_C": 11.1, "log10_rate_constant_per_second": {"r²SCAN+rVV10": [11.9, 11.7, 11.6], "rev-vdW-DF2": [11.9, 11.7, 11.6], "optB88-vdW": [11.8, 11.7, 11.6], "HSE06-D3(BJ)": [11.8, 11.6, 11.5], "ωB97M-V": [11.9, 11.7, 11.6], "spread": [0.1, 0.1, 0.1]}}}, "fastest_reaction_by_r²SCAN+rVV10_at_400_C": {"equation": "MoOCl₃* + H₂ → MoHOCl₂* + HCl", "doubts": ["Some of these results are doubtful; see the notes after them."], "sort": "transfer of its hydrogen to the fragment's Cl", "lengths_at_its_top_Å": {"H–H, parting": 0.94, "H–Cl, forming": 1.63, "Mo–H, forming": 1.81}, "barrier_eV": {"r²SCAN+rVV10": 1.34, "rev-vdW-DF2": 1.37, "optB88-vdW": 1.45, "HSE06-D3(BJ)": 1.34, "spread": "0.11 eV (8%)"}, "top_eV": {"r²SCAN+rVV10": 1.31, "rev-vdW-DF2": 1.35, "optB88-vdW": 1.42, "HSE06-D3(BJ)": 1.3, "spread": "0.12 eV (9%)"}, "reaction_energy_with_the_by_product_in_the_gas_eV": {"r²SCAN+rVV10": 0.93, "rev-vdW-DF2": 0.91, "optB88-vdW": 0.98, "HSE06-D3(BJ)": 0.56, "spread": "0.42 eV (45%)"}, "desorption_barrier_of_the_by_product_eV": "The products lie under 0.1 eV higher apart than where the path ended, which may be a strained state.", "vibrations": "calculated", "log10_prefactor_per_second_at_400_C": 8.5, "notes_on_the_results": {"doubts": ["Another proposed path, which might be lower, came to nothing in DFT.", "A stretch of its way has no located saddle, and a higher one may lie there."]}}, "log10_rate_of_the_fastest_reaction_per_site_per_second": {"r²SCAN+rVV10": [-9.6, -6.7, -4.9], "rev-vdW-DF2": [-9.9, -6.9, -5.1], "optB88-vdW": [-10.6, -7.5, -5.5], "HSE06-D3(BJ)": [-9.5, -6.6, -4.8], "spread": [1.1, 0.9, 0.7]}, "other_reactions": [{"equation": "MoOCl₃* + H₂ → MoHCl₃(OH)*", "r²SCAN+rVV10": {"top_eV": 2.18, "reaction_energy_eV": 1.06}, "notes_on_the_results": {"doubts": ["At 400 °C its product mostly falls back."]}}], "notes_on_the_results": {"doubts": ["D3's coefficients for Mo switch near these structures, by a step of about 0.17 eV for each such atom, so HSE06-D3(BJ)'s values are less sure."]}}, "SiO₂": {"the_fragment": "It's the product of O–H* + MoOCl₄ → O–MoOCl₃* + HCl. The fragment is taken as given. By r²SCAN+rVV10 at 250 °C and 10 Pa it forms at 10^1.4 s⁻¹ for each site. That first reaction has doubts of its own. An atom that is called the face's may be the fragment's.", "cell": "1.45 nm², 105 atoms before the gas, 1×1 k-points and 540 eV", "whole_molecule": {"held_by": "no bond or hydrogen bond, going by distances", "shortest_distances_Å": {"its H to the face's Cl": 3.47}, "bader_charge_of_the_bound_molecule_e": 0.0, "binding_energy_eV": {"r²SCAN+rVV10": -0.02, "rev-vdW-DF2": -0.02, "optB88-vdW": -0.03, "HSE06-D3(BJ)": -0.04, "ωB97M-V": -0.03, "spread": "0.02 eV"}, "vibrations": "calculated", "desorption": {"log10_prefactor_per_second_at_400_C": 11.1, "log10_rate_constant_per_second": {"r²SCAN+rVV10": [12.0, 11.8, 11.6], "rev-vdW-DF2": [11.9, 11.8, 11.6], "optB88-vdW": [11.9, 11.7, 11.6], "HSE06-D3(BJ)": [11.8, 11.7, 11.5], "ωB97M-V": [11.9, 11.7, 11.6], "spread": [0.2, 0.1, 0.1]}}}, "fastest_reaction_by_r²SCAN+rVV10_at_400_C": {"equation": "MoOCl₃* + H₂ → MoHOCl₂* + HCl", "sort": "transfer of its hydrogen to the fragment's Cl", "lengths_at_its_top_Å": {"H–H, parting": 0.79, "H–Cl, forming": 2.05, "Mo–H, forming": 2.06}, "barrier_eV": {"r²SCAN+rVV10": 1.24, "rev-vdW-DF2": 1.26, "optB88-vdW": 1.28, "HSE06-D3(BJ)": 1.26, "ωB97M-V": 1.21, "spread": "0.07 eV (6%)"}, "top_eV": {"r²SCAN+rVV10": 1.21, "rev-vdW-DF2": 1.24, "optB88-vdW": 1.25, "HSE06-D3(BJ)": 1.22, "ωB97M-V": 1.18, "spread": "0.07 eV (6%)"}, "reaction_energy_with_the_by_product_in_the_gas_eV": {"r²SCAN+rVV10": 1.04, "rev-vdW-DF2": 1.02, "optB88-vdW": 1.09, "HSE06-D3(BJ)": 0.84, "ωB97M-V": 0.74, "spread": "0.35 eV (34%)"}, "desorption_barrier_of_the_by_product_eV": {"r²SCAN+rVV10": 0.39, "rev-vdW-DF2": 0.35, "optB88-vdW": 0.45, "HSE06-D3(BJ)": 0.42, "ωB97M-V": 0.39, "spread": "0.10 eV (26%)"}, "vibrations": "calculated", "log10_prefactor_per_second_at_400_C": 8.9}, "log10_rate_of_the_fastest_reaction_per_site_per_second": {"r²SCAN+rVV10": [-8.8, -6.0, -4.2], "rev-vdW-DF2": [-9.0, -6.2, -4.3], "optB88-vdW": [-9.1, -6.2, -4.4], "HSE06-D3(BJ)": [-8.8, -6.0, -4.2], "ωB97M-V": [-8.5, -5.8, -4.0], "spread": [0.6, 0.4, 0.4]}, "other_reactions": [{"equation": "MoOCl₃* + H₂ → MoHCl₃(OH)*", "r²SCAN+rVV10": {"top_eV": 2.19, "reaction_energy_eV": 1.09}, "notes_on_the_results": {"doubts": ["At 400 °C its product mostly falls back."]}}]}}, "comparison": {"about": "These are calculated steps on ideal slabs, and no forecast of whether or where a film grows, even where the methods agree. A rule that we built on such steps called 22 of 50 published cases of selective deposition rightly (44%), where always saying “no selectivity” gets 25. What follows comes from the same states as the rates above. The precursor's uptake is how often an empty site gains it for at least a second. Where the bound molecule stays that long, every collision is assumed to count, less any that a calculated saddle before that state turns back. Otherwise it's the collisions times the chance of its likeliest reaction that leaves its central atom there. It has a range where a product can fall back or carry that atom off, or where the whole molecule, if it ignored its neighbours, would fill most sites but leaves within a second, as the further step that uses that state up takes a second or no time. Where r²SCAN+rVV10 has a by-product leave within that second, its calculated exit is the further step, and gives no range.", "log10_of_the_precursor's_uptake_on_oxidised Mo_over_that_on_SiO₂": {"r²SCAN+rVV10": ["-6.3 to -0.3", "-7.8 to -0.3", "-8.8 to -0.2"], "rev-vdW-DF2": ["-6.9 to -0.5", "-8.3 to -0.4", "-9.2 to -0.3"], "optB88-vdW": ["-6.2 to -0.6", "-7.7 to -0.5", "-8.7 to -0.4"], "HSE06-D3(BJ)": ["-7.5 to -2.0", "-8.7 to -1.5", "-9.6 to -1.2"], "ωB97M-V": ["-7.9 to -1.8", "-9.1 to -1.4", "-9.9 to -1.2"], "spread": [1.7, 1.4, 1.2]}, "at_400_C": "By r²SCAN+rVV10, on oxidised Mo the precursor is taken up by reacting (MoOCl₄ → MoOCl₃* + Cl*), at very roughly 10^-7 s⁻¹, or at very roughly 10^1 s⁻¹ if that product, which can fall back, is used up at once. On oxidised Mo the top is no saddle, so the rate is rough. On oxidised Mo a reaction whose path wasn't found could be faster. On SiO₂ the precursor is taken up by reacting (O–H* + MoOCl₄ → O–MoOCl₃* + HCl), at about 10^1 s⁻¹. On SiO₂ that reaction may have an easier way than the one that is given, so the rate may be too low. Its calculated uptake is left undecided between the two by r²SCAN+rVV10, rev-vdW-DF2 and optB88-vdW, but at least tenfold faster on SiO₂ by HSE06-D3(BJ) and ωB97M-V."}, "run_times": {"about": "Measured hours of all the calculations that this pair draws on, most of which other records share. A card is a GPU.", "programs": ["dft", "dft", "PET-MAD-S 1.6.0", "simple-dftd3 1.7"], "r²SCAN+rVV10": {"core_hours": 522.26}, "rev-vdW-DF2": {"core_hours": 15.43}, "optB88-vdW": {"core_hours": 14.64}, "HSE06-D3(BJ)": {"core_hours": 52.1, "card_hours": 0.14}, "ωB97M-V": {"core_hours": 144.07, "card_hours": 0.31}, "searches, and other runs": {"core_hours": 276.12, "card_hours": 0.23}}}